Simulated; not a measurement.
{"formula": "Sr3TeO6", "space_group": "R-3", "property": "band gap", "method": {"name": "HSE06, without phonons or spin–orbit coupling, but for the values that name the coupling", "program": "dft", "known_error": "In our tests on crystals other than halides to which it gave 4 to 6 eV, HSE06 missed 14 measured band gaps by 0.4 eV on average, nearly always too narrow, and 28 edges of absorption by as much, either way."}, "notes": ["The change that spin–orbit coupling makes to the gap is from HSE06 made self-consistent with it.", "Coordinates of k are in the reciprocal axes of the conventional cell."], "caution": "The crystal's structure or ground state is in some doubt; see the notes after the results.", "values": {"band_gap_eV": 5.15, "gap_type": "indirect", "valence_top_at": "zone-boundary point k = (0.5, 0, 0.5)", "conduction_bottom_at": "Γ", "least_direct_gap_eV": 5.53, "least_direct_gap_at": "Γ", "band_gap_with_spin_orbit_eV": 5.16, "least_direct_gap_with_spin_orbit_eV": 5.53}, "structure": {"cell": {"a": 6.047, "c": 14.208}, "sites": [["Sr", "3a", 0, 0, 0], ["Sr", "6c", 0, 0, 0.2613], ["Te", "3b", 0, 0, 0.5], ["O", "18f", 0.0506, 0.4372, 0.2457]], "relaxed_in": "r²SCAN", "starting_structure": "a calculated one from the Materials Project"}, "ground_state": {"method": "r²SCAN", "program": "dft", "energy_above_hull_meV_per_atom": 20, "band_gap_eV": 4.11, "band_gap_with_spin_orbit_eV": 4.12, "magnetic_order": "none"}, "notes_on_the_results": {"notes": ["The remaining notes are on the crystal's structure and ground state.", "The crystal's relaxation began in space group R3 with 10 atoms in the primitive cell, and ended within 0.03 Å of the higher symmetry of space group R-3.", "The crystal lies 20 meV per atom above another structure of this formula, a measured one (COD 8104520) in space group P-1."]}, "run_times": {"this_property": ["HSE06 single point with band energies, 2 runs (10 atoms): 6 s (3×3×3 k-mesh, bands at 1 k-point) and 11 s (50 k-points, bands at 3 k-points) on 16 vCPUs (AMD EPYC).", "HSE06+SOC single point with band energies (10 atoms, 3×3×3 k-mesh, bands at 1 k-point): 28 s on 16 vCPUs (AMD EPYC).", "Together these used 12 vCPU-minutes."]}}